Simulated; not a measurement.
{"formula": "YRu2", "space_group": "P6_3/mmc", "property": "magnetic ground state among collinear orders", "method": {"name": "r²SCAN", "program": "dft", "known_error": "On metals with no moment on V to Ni or in an f shell in our tests, it told rightly whether a magnet has a net moment or is an antiferromagnet in 4 of 7, gave moments to 7 of 18 that have no magnetic order, and made weak magnets' moments several times too large. Its competing phases and elements may have used one too. Put on one zero, their energies agreed within 0.13 meV per atom in nine of ten, but about one magnetic run in fifty ended in another state."}, "notes": ["The moments are spins alone, and a site's is that within a sphere whose radius is about 0.4 of its atom's shortest bond.", "A label such as Ru1 counts that element's sites, in the structure's order."], "caution": "Some of these results are doubtful; see the notes after them.", "structure": {"cell": {"a": 5.223, "c": 8.951}, "sites": [["Y", "4f", "1/3", "2/3", 0.0677], ["Ru", "2a", 0, 0, 0], ["Ru", "6h", 0.8296, 0.6592, 0.25]], "relaxed_in": "r²SCAN", "starting_structure": "a calculated one from the Materials Project"}, "values": {"magnetic_order": "ferromagnetic", "kind_of_order_is_decided_in_this_method": false, "net_moment_μB_per_formula_unit": 0.16, "magnetisation_T": 0.036, "site_moments_μB": {"Ru1": 0.07, "Ru2": 0.1}, "spin_polarisation_at_fermi_level_percent": -11, "list_of_orders": [{"order": "parallel spins", "energy_meV_per_magnetic_atom": 0}, {"order": "no moments", "energy_meV_per_magnetic_atom": 0.1}]}, "ground_state": {"method": "r²SCAN", "program": "dft", "energy_above_hull_meV_per_atom": 0}, "notes_on_the_results": {"notes": ["By their coarse meshes of k-points, the list's energies can be several meV off.", "The polarisation is averaged over about 0.1 eV, and is negative since it favours the minority spin.", "Learned potentials relaxed some other structures of this formula and put them higher, and DFT didn't calculate them, so one may still be lower.", "The magnetic order is undecided, since the lowest states are too close to rank with confidence. The values are for one of them. DFT often gives a metal weak moments that the real one lacks, so this one's may not be real.", "This is the lowest state found from eight collinear starts. The list's distances and energies, per Ru, are from rougher runs with fewer k-points, on the structure relaxed from parallel spins. With the two compared states relaxed and with the full k-points, the best other state lies 0.3 meV per Ru higher."]}}